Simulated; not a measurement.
{"formula": "ZrRhZn", "space_group": "Cmcm", "property": "surface energy and work function", "of": {"face": "(1 3 0)", "termination": "Rh, with Zr at 0.18 Å beneath it as cut"}, "method": {"name": "r²SCAN on a slab", "program": "dft", "known_error": "In our r²SCAN tests, work functions were 0.2 eV too low on average and up to 0.7 (37 faces of 16 crystals), and five elements' mean surface energies within 21% of measurement; compounds' are untested."}, "notes": ["The surface stress is rough: in our test on one face of a metal, it went from 0.8 to 1.9 N/m with the mesh and the thickness.", "The cut breaks 19.6 Zr–Zn (2.95 to 3.14 Å), 9.8 Rh–Zn (2.64 Å), 9.8 Zr–Rh (2.74 to 2.83 Å) and 4.9 Zr–Zr (3.43 Å) bonds per nm², for the two new faces together.", "The slab is bare and stoichiometric. A learned potential (PET-OMat) chose its cut and starting positions, from which r²SCAN relaxed it. A reconstruction may have been missed, and no other thickness was tried."], "structure": {"cell": {"a": 4.224, "b": 9.14, "c": 5.219}, "sites": [["Zr", "4c", 0, 0.2897, 0.25], ["Rh", "4c", 0, 0.5992, 0.25], ["Zn", "4a", 0, 0, 0]], "relaxed_in": "r²SCAN", "starting_structure": "a calculated one, made by putting other elements into a structure from the Materials Project or the Crystallography Open Database and relaxing it with the learned potential PET-OMat", "slab": {"atoms": 30, "thickness_A": 12.4, "surface_cell": {"a": 5.22, "b": 7.81, "gamma": 90.0}}}, "values": {"surface_energy_J_per_m2": 1.62, "work_function_eV": 3.88, "tensile_surface_stress_averaged_over_directions_N_per_m": 1.9, "outer_atoms_move_out_from_slab_middle_A": {"Rh": -0.25}}, "ground_state": {"method": "r²SCAN", "program": "dft", "energy_above_hull_meV_per_atom": 0, "magnetic_order": "none"}, "run_times": {"this_property": ["The learned potential PET-OMat, first guess at the structure, which DFT may not use (6 atoms): 10 s on 4 vCPUs (AMD EPYC).", "The learned potential PET-OMat, screening and relaxations of candidate slabs, 3 runs (at most 112 atoms): from 24 s (1 face) to 4.5 min (13 faces) on 16 vCPUs, summing to 5.4 min.", "r²SCAN relaxation in a fixed cell (30 atoms, 35 k-points, cell with vacuum, 5 steps): 70 s on 4 vCPUs (AMD EPYC 9R45).", "r²SCAN relaxation in a fixed cell, 4 runs (cell with vacuum): from 28 s (18 atoms, 63 k-points, 4 steps) to 65 s (18 atoms, 81 k-points, 6 steps) on 16 vCPUs, summing to 3.0 min.", "r²SCAN single point, 3 runs: from 38 s (6 atoms, 2,079 k-points) to 2.4 min (30 atoms, 77 k-points, cell with vacuum) on 4 vCPUs (Intel Xeon), summing to 4.4 min.", "r²SCAN single point, 7 runs: from 8 s (6 atoms, 13×13×13 k-mesh) to 49 s (36 atoms, 78 k-points, cell with vacuum) on 16 vCPUs (AMD EPYC), summing to 3.5 min.", "Together these used 3.6 vCPU-hours.", "These runs were for 5 cuts of its faces together."]}}